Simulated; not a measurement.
{"formula": "CaBi2O4", "space_group": "C2/c", "property": "self-trapping of a carrier as a small polaron", "of": {"carrier": "electron"}, "method": {"name": "r²SCAN supercell at one k-point, searched from several distortions in PBEsol, with the carrier's self-interaction avoided by taking its energy from an orbital of the distorted, neutral cell and its forces from a run with a twentieth of it, and corrected for the cell's size", "program": "VASP 6.6.1, with our DFT code for the permittivities, and pydefect 0.10.1 for the correction", "known_error": "In 34 cases in oxides and halides, of which only three were free holes, it agreed with measurement on whether a carrier traps itself."}, "notes": ["A starting distortion around a single atom was calculated for Bi, and for no other element. A lower state may have been missed, since the starting structures covered three of the four sites of Bi.", "Only a few of the crystal's bonds and sites were distorted, so a trap elsewhere isn't ruled out.", "The values leave out spin–orbit coupling.", "The remaining notes are on the crystal's structure and ground state.", "With spin–orbit coupling a gap in r²SCAN is usually too narrow, so it needn't be nearer the real one than the gap without."], "caution": "Some of these results are doubtful; see the notes after them.", "values": {"trapping_energy_eV": 0.0}, "structure": {"cell": {"a": 16.814, "b": 11.64, "c": 12.342, "beta": 125.02}, "sites": [["Ca", "8f", 0.0469, 0.1007, 0.4188], ["Ca", "8f", 0.2066, 0.2129, 0.3365], ["Bi", "8f", 0.0624, 0.4065, 0.4395], ["Bi", "8f", 0.0844, 0.26, 0.9888], ["Bi", "8f", 0.1472, 0.0976, 0.7683], ["Bi", "8f", 0.1911, 0.4618, 0.7844], ["O", "8f", 0.004, 0.1069, 0.9242], ["O", "8f", 0.0597, 0.3657, 0.6054], ["O", "8f", 0.0644, 0.2834, 0.1392], ["O", "8f", 0.1019, 0.062, 0.2844], ["O", "8f", 0.1452, 0.2722, 0.4532], ["O", "8f", 0.1873, 0.0826, 0.6356], ["O", "8f", 0.2002, 0.4899, 0.6216], ["O", "8f", 0.2239, 0.1844, 0.1595]], "relaxed_in": "r²SCAN", "starting_structure": "a calculated one from the Materials Project"}, "ground_state": {"method": "r²SCAN", "program": "our DFT code", "energy_above_hull_meV_per_atom": 0, "magnetic_order": "none"}, "notes_on_the_results": {"notes": ["The supercell has 56 atoms, and its images lie 10.2 Å apart. In that cell, at one mean-value k-point, away from Γ, VASP relaxed five starting distortions with PBEsol, in which none bound the electron, and then the likeliest of them with r²SCAN. In r²SCAN, at that k-point, the undistorted cell's lowest empty orbital is 57% on Bi and 41% on O, counting only what lies within spheres about the atoms, which would miss much of it if it is s-like.", "No self-trapped electron was found. Held on a single Bi (one with 4 O neighbours), it costs 0.04 eV more than a free electron at the conduction-band bottom, and is on the verge of spreading out. So the trapping energy is given as 0, though that cost is within this method's error. A large polaron, wider than the cell, isn't ruled out.", "The remaining notes are on the crystal's structure and ground state.", "Learned potentials relaxed some other structures of this formula and put them higher, and DFT didn't calculate them, so one may still be lower.", "The ground state's band edges weren't searched for again with spin–orbit coupling, so its gap with that may be too wide.", "Without spin–orbit coupling, a wide gap in r²SCAN of an oxide of Bi is typically within about 10% of the measured edge of absorption."]}, "run_times": {"this_property": ["Our DFT code, r²SCAN single point (56 atoms, 12 k-points): 10 s on 16 vCPUs (AMD EPYC).", "Our DFT code, r²SCAN DFPT Γ-point phonons, permittivity and Born charges with their ground state (56 atoms, 12 k-points, further k-points of its own for the field's response): 6.2 min on 16 vCPUs (AMD EPYC).", "pydefect, finite-size charge corrections: 4 s on 4 vCPUs (AMD EPYC)."]}}